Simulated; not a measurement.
{"formula": "Ni23B6", "space_group": "Fm-3m", "property": "relaxed structure and formation energy", "method": {"name": "r²SCAN", "program": "dft", "known_error": "On magnetic metals in our tests, it missed measured formation enthalpies by 0.08 eV per atom and volumes by 2% on average. Its competing phases and elements may have used any of our builds. Put on one zero, their energies agreed within 0.13 meV per atom in nine of ten, but about one magnetic run in fifty ended in another state."}, "notes": ["A learned potential took the relaxation's first steps, and DFT finished it. No distortion of lower symmetry was looked for, except any that an order of spins or orbitals brings, so the crystal may be unstable against one.", "The hull is built from a list of measured and predicted phases of these elements, in the same method. Most of those were relaxed by a learned potential and then loosely by DFT, which in a few left the potential's cell as it was.", "In our tests the cohesive energies of 22 transition metals missed by 0.4 eV per atom on average, and a compound carries its elements' errors in proportion.", "The states at the Fermi level are averaged over about 0.1 eV.", "A label such as Ni1 counts that element's sites, in the structure's order.", "The formation energy is relative to ferromagnetic fcc Ni and α-rhombohedral B.", "Our list of phases has no other structure of this formula, so none was compared.", "r²SCAN can give a metal moments that are too large, or that the real one lacks, and can choose the wrong order."], "caution": "Some of these results are doubtful; see the notes after them.", "values": {"formation_energy_eV_per_atom": -0.171, "energy_above_hull_meV_per_atom": 29, "cohesive_energy_eV_per_atom": 5.14, "band_gap_eV": 0.0, "states_at_fermi_level_per_eV_per_atom": 0.74, "unenhanced_sommerfeld_coefficient_mJ_per_K2_per_mol_of_atoms": 1.74, "density_g_per_cm3": 8.51, "volume_Å3_per_atom": 9.52, "magnetic_order": "antiferromagnetic", "kind_of_order_is_decided_in_this_method": true, "net_moment_μB_per_formula_unit": 0.0, "dimensions_of_bonding": 3, "is_polar": false, "nearest_neighbours_Å": {"Ni–B": 2.05, "Ni–Ni": 2.36}, "neighbours": {"Ni1": "12 Ni at 2.47 Å", "Ni2": "16 Ni (4 at 2.36 and 12 at 2.84 Å)", "Ni3": "3 B at 2.06 Å and 10 Ni (1 at 2.36, 3 at 2.45 and 6 at 2.57 Å)", "Ni4": "2 B at 2.05 Å (153° apart) and 12 Ni at 2.36 to 2.84 Å", "B": "8 Ni (4 at 2.05 and 4 at 2.06 Å) [BNi₈ square antiprism]"}, "lowest_mixture_of_other_formulas": [{"formula": "Ni3B", "space_group": "Pnma", "share_of_atoms": 0.828, "formation_energy_eV_per_atom": -0.241, "structure_is_from": "the Materials Project"}, {"formula": "Ni", "share_of_atoms": 0.172}], "energy_above_that_mixture_meV_per_atom": 29}, "measured": ["Measured: volume 10.74 Å³/atom (diffraction)."], "structure": {"cell": {"a": 10.337}, "sites": [["Ni", "4a", 0, 0, 0], ["Ni", "8c", 0.25, 0.25, 0.25], ["Ni", "32f", 0.3816, 0.3816, 0.3816], ["Ni", "48h", 0, 0.1692, 0.1692], ["B", "24e", 0.2736, 0, 0]], "relaxed_in": "r²SCAN", "before_relaxation": {"source": "a calculated one from the Materials Project", "space_group": "Fm-3m", "cell": {"a": 10.414}, "sites": [["Ni", "4a", 0, 0, 0], ["Ni", "8c", 0.25, 0.25, 0.25], ["Ni", "32f", 0.3816, 0.3816, 0.3816], ["Ni", "48h", 0, 0.1693, 0.1693], ["B", "24e", 0.2736, 0, 0]]}}, "notes_on_the_results": {"notes": ["The relaxed crystal is itself among the listed phases, one from the Materials Project, and the Materials Project or the COD lists a sample in its space group.", "In its magnetic order, a distortion shifts atoms by up to 0.03 Å, which is averaged out in the structure that is given."]}, "run_times": {"relaxation_and_ground_state": ["The learned potential PET-OMat, first guess at the structure, which DFT may not use (29 atoms): 10 s on 4 vCPUs (AMD EPYC).", "r²SCAN single point (29 atoms, 4×4×4 k-mesh, spin-polarised): 44 s on 16 vCPUs (AMD EPYC).", "r²SCAN single point (29 atoms, 6×6×6 k-mesh, spin-polarised, light settings): 2.7 min on 4 vCPUs (Intel Xeon 6975P-C).", "r²SCAN relaxation (29 atoms, 5×5×5 k-mesh, spin-polarised, 5 steps): 20 s on 16 vCPUs (AMD EPYC).", "r²SCAN single point, 13 runs: from 12 s (29 atoms, 6×6×6 k-mesh, light settings) to 9.4 min (58 atoms, 108 k-points, spin-polarised, light settings) on 4 vCPUs, summing to 53 min.", "r²SCAN single point (29 atoms, 7×7×7 k-mesh, spin-polarised): 24 s on 16 vCPUs (AMD EPYC).", "r²SCAN relaxation, 2 runs (58 atoms, 108 k-points, spin-polarised): 99 s (5 steps) and 2.4 min (4 steps) on 16 vCPUs.", "r²SCAN single point with band energies (58 atoms, 196 k-points, bands at 68 k-points, spin-polarised): 9 s on one H100 GPU.", "Together these used 5.2 vCPU-hours and 9 s of an H100."]}}